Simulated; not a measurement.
{"film": "amorphous In–Ga–Zn oxide (In:Ga:Zn = 10:1:1)", "defect": "one added H", "method": "Plane-wave PAW DFT in VASP 6.6.1, with the potentials In_d, Ga_d_GW, Zn, O and H, at 450 eV, in a periodic amorphous cell of about 72 metal atoms, made self-consistent at the one k-point (¼, ¼, ¼). Each run begins with a rough one in PBEsol, which in a charged cell gives a BRMIX warning, as it starts from neutral atoms. Every run is a single point at a structure that r²SCAN relaxed in our DFT code, in a cell that a learned potential had quenched. A defect's structure is a minimum from a search about one site. It needn't be the lowest there, nor its charge the stable one. The cell has one defect for about 100 O, and a uniform background cancels any charge. Its O are matched to the perfect film's by the least movement, which also names any vacant site, and a distance from the defect is from the nearest of that site and its H. r²SCAN and LAK are meta-GGAs, and HSE06 is a screened hybrid. A shift is a core electron's binding energy, as XPS sees it, less its element's mean in the perfect cell. An initial-state shift has no hole, and is that of the depth of r²SCAN's 1s level, for the metals too. A shift with the hole comes from the cost in total energy of taking an electron from one atom's O 1s, In 3d, Ga 2p or Zn 2p shell and out of the cell, while the valence electrons relax, without spin, and the atoms and the other core electrons are held. That cost less the 1s level's depth is set against its mean over eight O, or two atoms of that metal, drawn at random from the perfect cell, and the difference is added to the initial-state shift. A defect's cell is aligned with the perfect one on the levels of the half of the atoms that lie furthest from the defect. The atoms described are any hydroxyl's O, the nearest metal to any H on metal and, where electrons are trapped, the nearby metal or pair of metals whose spheres gain most s electrons in r²SCAN. Beside an H, those must also match the metals that hold the electrons in our DFT code. If that leaves no O or no metal, the most changed one is added, which is that within 4 Å whose 1s level the defect moves most, up or down. In, Ga and Zn count as bonded to O within 2.65, 2.35 and 2.5 Å, and to H within 2.45, 2.2 and 2.25, and H to O within 1.3.", "film's_making": "The film is modelled by 7 cubic, periodic and stoichiometric cells of 177 atoms, with no surface and no hydrogen of their own. A learned potential cooled each from a melt, at 30 K/ps from 1,900 to 700 K, at no pressure. Most compositions were cooled more slowly, but those like this one then tend to crystallise. 1 more of this film's cells was dropped for beginning to crystallise. r²SCAN relaxed the cells to zero pressure, though a cube keeps a shear stress of about 1 GPa, and aged them: it put a vacancy (neutral, and +2) or a proton at each O, or a hydride beside each metal atom, relaxed, undid that and relaxed again, and kept any form that was over 0.04 eV lower with no O–O or metal–metal bond. A wider search can still find lower ones. A sputtered or ALD film isn't made so, and its structure may differ.", "known_errors": "An initial-state shift can have the wrong sign beside a defect: in our first 450 or so defects, r²SCAN's hole added 0.4 to 1.0 eV at a hydroxyl, and took 0.3 to 1.0 eV from a metal with trapped electrons, 0.2 ± 0.1 from a hydride's metal and 0.1 ± 0.2 from an O beside a vacancy. Beside a charged defect that was alone, with no free carriers, the shifts would be roughly 0.2 eV higher for each positive charge and lower for each negative one, which can be 100% of them, and that isn't added. The few drawn atoms leave the zero of the shifts with a hole unsure by about 0.04 eV, or 8% of a shift of 0.5 eV. In five defects' cells, a cutoff of 600 eV or four k-points moved r²SCAN's shifts by at most 0.01 eV, or 2% of their mean size. Between gases, such shifts were within about 5% of those of PySCF with all electrons, though each metal had only two or three gases. No larger cell was tried, and no second code has repeated a film.", "lab_check": "Against hydroxyls' measured O 1s shifts in eight crystalline hydroxides and oxyhydroxides, r²SCAN's were 14% (0.16 eV) off on average, mostly too small, which passes our bar of 25%. LAK's and HSE06's were 12% off. In amorphous InGaZnO₄, ZnGa₂O₄ and ZnAl₂O₄, seven separations of O 1s from a metal's line, less the same in that metal's own oxide, were 92% (0.23 eV) off in r²SCAN, which misses that bar, though the sources themselves scatter by 0.1 to 0.3 eV. The shifts of metal–metal bonds in GaSe and InSe had the right sign and were 33% too small, but are too few for a test. No shift at a vacancy or a hydride was checked.", "series": "XPS shifts: added H atoms in amorphous In–Ga–Zn oxide (In:Ga:Zn = 10:1:1)", "cell": {"name": "cell 1, site 137", "atoms_with_no_defect": "In60 Ga6 Zn6 O105", "side_Å": 13.34, "film's_density_g/cm³": 6.57}, "charge": "−1", "hydrogen_is": "a hydroxyl", "atoms_within_4_Å_of_the_defect_or_described_below,_by_their_numbers_in_this_cell,_xyz_in_Å": "H 177: 0.00 0.00 0.00; O 172: 0.84 0.26 0.42; Zn 70: 0.67 -0.16 2.42; O 80: 0.67 -1.75 -1.78; In 21: 2.30 -0.95 -0.76; In 55: 1.31 2.25 -0.63; O 75: -2.10 0.74 -1.74; O 170: 1.76 0.81 -2.16; O 137: -0.58 2.91 -0.20; O 76: -0.84 -1.45 2.59; O 83: -2.13 -2.34 -0.40; O 89: -0.40 1.34 3.04; In 34: 0.42 -0.40 -3.37; O 129: -2.51 1.85 1.45; In 37: -2.57 2.37 -0.62; In 30: -0.55 -3.42 -1.32; In 47: -3.56 -0.65 -0.99; O 163: 2.45 0.40 2.89; In 49: -2.24 0.27 3.08; O 142: 2.96 -2.47 0.54; In 28: -0.83 3.32 1.89; O 78: 3.95 0.12 0.02; In 44: -2.60 -2.55 1.60", "about_this_form": ["In r²SCAN this form's highest filled level lies over the conduction edge or within 0.3 eV of it, so in a larger cell the band may take its electrons.", "Its H is bonded as at charge +1, and metals nearby trap the two further electrons. Except in Ga-rich films with no In, such forms nearly always lie over their site's form at +1 in HSE06, even with the Fermi level at the conduction edge.", "The film doesn't go back once this defect is undone, so its changes include a lasting rearrangement."], "atoms": [{"line": "O 1s of atom 172", "is": "a hydroxyl's O", "neighbours_(and_how_many_O_each_metal_has)": "Zn at 2.06 Å (4 O), In at 2.24 Å (6 O), In at 2.30 Å (6 O); H at 0.972 Å", "from_the_defect_Å": 0.97, "in_the_perfect_film": "Zn at 1.96 Å (4 O), In at 2.16 Å (5 O), In at 2.17 Å (5 O), In at 2.18 Å (6 O)", "moved_from_there_Å": 0.14, "initial-state_shift_in_r²SCAN_eV": 1.3, "of_which_the_change_from_the_perfect_film_eV": 0.99, "shift_with_the_hole_eV": {"r²SCAN": 2.17, "LAK": 2.29, "HSE06": 2.18}}, {"line": "In 3d of atom 47", "is": "a metal with a share of the trapped electrons", "neighbours": "O at 2.15, 2.23 and 2.29 Å; nearest metal Zn at 2.72 Å", "from_the_defect_Å": 3.75, "in_the_perfect_film": "O at 2.08, 2.13, 2.17, 2.18 and 2.19 Å; nearest metal Zn at 3.11 Å", "moved_from_there_Å": 2.61, "s_electrons_gained_in_r²SCAN": 0.27, "initial-state_shift_in_r²SCAN_eV": 0.31, "of_which_the_change_from_the_perfect_film_eV": -0.07, "shift_with_the_hole_eV": {"r²SCAN": -0.48, "LAK": -0.48, "HSE06": -0.58}}], "other_atoms_within_4_Å": {"columns": "the atom (and its neighbours), its distance from the defect in Å, its initial-state shift in r²SCAN, and the change in that from the perfect film, in eV", "rows": ["Zn 70 (4 O) 2.52 0.16 0.07", "O 80 (In3, was In4) 2.59 -0.10 -0.50", "In 21 (6 O) 2.60 -0.34 -0.07", "In 55 (6 O, was 5 O) 2.68 0.12 0.28", "O 75 (In3) 2.83 0.09 -0.11", "O 170 (In4) 2.90 0.26 0.04", "O 137 (In4) 2.97 -0.05 0.13", "O 76 (In3Zn) 3.09 0.11 -0.23", "O 83 (In3) 3.19 -0.06 -0.04", "O 89 (In2Zn2) 3.34 -0.25 -0.01", "In 34 (5 O) 3.42 -0.04 -0.02", "O 129 (In4) 3.44 -0.19 0.01", "In 37 (5 O) 3.55 0.01 -0.06", "In 30 (6 O) 3.70 -0.26 -0.12", "O 163 (In2GaZn) 3.81 0.35 0.10", "In 49 (6 O) 3.82 -0.28 0.11", "O 142 (In3) 3.89 -0.45 -0.01", "In 28 (6 O) 3.91 -0.17 0.03", "O 78 (In2Ga) 3.95 0.30 0.14", "In 44 (6 O) 3.98 0.21 0.00"]}, "initial-state_shifts_in_r²SCAN_of_the_cell's_104_O_other_than_a_hydroxyl's": {"mean_change_from_the_perfect_film_of_the_11_within_4_Å_eV": -0.04, "greatest_eV": {"here": 0.81, "at_the_same_sites_in_the_perfect_film": 0.82}, "number_over_+0.8_eV": {"here": 1, "at_the_same_sites_in_the_perfect_film": 1}}, "rough_addition_to_the_shifts_beside_the_defect_if_it_were_alone,_with_no_background_or_free_carriers,_as_a_point_charge_in_the_film's_calculated_static_permittivity_eV": -0.17, "mean_seconds_for_one_hole_on_16_vCPUs,_with_the_last_two_starting_from_r²SCAN's_orbitals": {"the start in PBEsol": 318, "r²SCAN": 503, "LAK": 660, "HSE06": 3112}, "run_times": ["r²SCAN ground state, with core levels and field gradients, in VASP, 2 runs (177 to 178 atoms): 693 to 1,018 s each on 16 vCPUs (AMD EPYC, Intel Xeon).", "single points with a core hole in r²SCAN, then LAK, then HSE06, in VASP, 2 runs (178 atoms): 4,336 to 4,857 s each on 16 vCPUs (AMD EPYC, Intel Xeon).", "LAK ground state, with core levels and field gradients, in VASP (178 atoms): 855 s on 16 vCPUs (Intel Xeon).", "HSE06 ground state, with core levels and field gradients, in VASP (178 atoms): 2,748 s on 16 vCPUs (AMD EPYC)."]}